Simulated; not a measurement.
{"formula": "C12H12N2Te2", "space_group": "P-1", "property": "spin–orbit splittings at the band edges", "method": {"name": "r²SCAN with spin–orbit coupling", "program": "dft", "known_error": "In our tests on 11 semiconductors with no atom heavier than tellurium, r²SCAN's split-off energies were typically 5% under the measured ones (in Carrier and Wei, arXiv:cond-mat/0403409), while its gaps are usually too narrow, and its spin splittings have had only one test against measurement (Sakano et al., arXiv:1205.3005)."}, "notes": ["The bands, and so the gap, were made self-consistent with spin–orbit coupling, with no atom moved.", "The crystal has an inversion, which with time reversal keeps every level twofold, so no band's spins are split.", "Coordinates of k are in the reciprocal axes of the conventional cell."], "caution": "The crystal's structure or ground state is in some doubt; see the notes after the results.", "values": {"r²SCAN_gap_without_the_coupling_eV": 1.57, "r²SCAN_gap_with_the_coupling_eV": 1.55, "valence_top_at": "near k = (0.5, 0.21, 0.42)", "conduction_bottom_at": "zone-boundary point k = (0.5, 0, 0.5)", "valence_spin_splitting_meV": 0, "valence_spin_splitting_coefficient_α_eV_Å": 0, "conduction_spin_splitting_meV": 0, "conduction_spin_splitting_coefficient_α_eV_Å": 0}, "structure": {"cell": {"a": 6.725, "b": 7.425, "c": 7.666, "alpha": 63.83, "beta": 67.42, "gamma": 87.57}, "sites": [["C", "2i", 0.0222, 0.1783, 0.1352], ["C", "2i", 0.0616, 0.7147, 0.0179], ["C", "2i", 0.074, 0.3358, 0.7723], ["C", "2i", 0.2832, 0.2854, 0.7209], ["C", "2i", 0.2852, 0.6587, 0.958], ["C", "2i", 0.3509, 0.183, 0.8838], ["H", "2i", 0.0148, 0.4156, 0.6493], ["H", "2i", 0.3108, 0.5833, 0.858], ["H", "2i", 0.3113, 0.5551, 0.0989], ["H", "2i", 0.3912, 0.3246, 0.558], ["H", "2i", 0.4111, 0.7925, 0.8681], ["H", "2i", 0.5137, 0.1422, 0.8513], ["N", "2i", 0.2223, 0.1284, 0.088], ["Te", "2i", 0.1732, 0.915, 0.5372]], "relaxed_in": "r²SCAN+rVV10", "starting_structure": "a measured one from the Crystallography Open Database"}, "ground_state": {"method": "r²SCAN+rVV10", "program": "dft", "energy_above_hull_meV_per_atom": 209, "magnetic_order": "none"}, "notes_on_the_results": {"notes": ["Without the coupling, neither edge is a threefold level that lies clear of the other bands, so no split-off energy is given.", "The remaining notes are on the crystal's structure and ground state.", "In our tests on crystals of molecules, so narrow a gap in r²SCAN+rVV10 was typically 25 to 40% narrower than HSE06's, which may itself be too narrow."]}, "run_times": {"this_property": ["r²SCAN single point, 2 runs (28 atoms): 5 s (36 k-points) and 9 s (150 k-points) on 16 vCPUs (AMD EPYC).", "r²SCAN single point with band energies, 2 runs (28 atoms, 36 k-points): 7 s (bands at 16 k-points) and 11 s (bands at 126 k-points) on 16 vCPUs (AMD EPYC).", "r²SCAN+SOC single point with band energies (28 atoms, 36 k-points, with a search for the band edges over many further k-points): 19 s on 16 vCPUs (AMD EPYC).", "Together these used 14 vCPU-minutes."]}}